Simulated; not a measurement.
{"material": "amorphous Sb₃₈Ge₇Te₅₅", "family": "selector and phase-change alloys", "design": {"base": "Te", "second": "Sb", "second_percent": 38, "third": "Ge", "third_percent": 7, "fourth": null, "fourth_percent": 0}, "nominal_atomic_percent": {"Ge": 7.0, "Sb": 38.0, "Te": 55.0}, "method": "One cell of this glass, which learned potentials quenched from the melt and DFT then relaxed. One cell's values scatter about the glass's. The melts were cooled under a load, which was chosen to bring six trial glasses near their measured densities. So fast a quench leaves more disorder than a real glass has, and the composition may really crystallise or unmix. VASP then calculated the cells in r²SCAN+rVV10 at one k-point, without spin. A cell counts as relaxed if no force is over 0.15 eV/Å. A learned potential proposes how the ions follow a strain or a field, and directions in which it slides are pinned. That can leave one cell's modulus a fifth too high. The moduli are Voigt's averages, an upper bound. Neighbours are counted within 0.4 Å of the sum of their covalent radii but not across four-membered rings, and their means are over the atoms. The mean bond length averages each kind of bond's median. The formation energy is from the elements' crystals and molecules, whose runs had their own cutoff and k-meshes, with no correction. The electrons' responses are plain r²SCAN's. The spectrum is of independent electrons on a finer mesh, with the empty bands raised by HSE06's shift. Tauc's line is fitted where α is 100,000 to 400,000 per cm. The index is at 1550 nm, from that spectrum alone. The index leaves out the defects' absorption, below the Tauc gap or under 0.25 eV in r²SCAN. A nearly gapless cell's index can be a fifth from the others'.", "check_against_measurements": {"summary": "Against measurements on chalcogenide films and glasses, this method's mean error, and its root-mean-square error in a change, were: density 3% low and 4% (32 cases, and 1 with no value); Young's modulus 14% low and 20% (32 cases); index 7% high and 11% (18 cases); dielectric constant κ 4% high and 24% (8 cases, and 2 with no value); Tauc gap 22% low and 29% (27 cases). Over amorphous materials of all sorts, they were 1% high and 2% for 50 bond lengths, and 1% high and 13% for 53 coordination numbers. Between like materials the Tauc gap did no better than predicting no change. There were too few cases to judge dielectric constant κ. No formation energy or thermal conductivity was compared.", "properties": {"density": {"bar": "met", "least_change_taken_as_resolved": "10%"}, "Young's modulus": {"bar": "missed, with an error in a change of 20%, against a bar of 13% and 44% for predicting no change", "least_change_taken_as_resolved": "22%"}, "refractive index": {"bar": "missed, with an error in a change of 11%, against a bar of 3.5% and 22% for predicting no change", "least_change_taken_as_resolved": "13%"}, "mean bond length": {"bar": "missed, with an error in a change of 2.7% among films, against a bar of 2% and 22% for predicting no change", "least_change_taken_as_resolved": "4%"}, "mean coordination number": {"bar": "missed, with an error in a change of 13% (15% among films), against a bar of 10% and 69% for predicting no change", "least_change_taken_as_resolved": "17%"}}, "failed": {"Tauc gap, between like materials": "an error in a change of 29%, against a bar of 9% and 24% for predicting no change"}}, "atoms_in_the_cell": {"Ge": 7, "Sb": 38, "Te": 55}, "density_g_per_cm3": 5.755, "youngs_modulus_gpa": 20.728, "mean_coordination": 2.66, "mean_bond_length_angstrom": 2.864, "formation_energy_ev_per_atom": 0.024, "static_dielectric_constant": 37.2, "refractive_index": 4.801, "tauc_gap_ev": 0.748, "bulk_modulus_gpa": 16.861, "shear_modulus_gpa": 8.002, "electronic_dielectric_constant": 18.106, "hse06_gap_between_levels_at_gamma_ev": 0.934, "failures": [], "structure_from_the_learned_potential": {"cubic_cell_side_angstrom": 14.904, "positions_angstrom": {"Ge": [[6.38, 1.538, 5.901], [2.637, 14.824, 12.591], [2.153, 10.939, 11.209], [2.601, 3.166, 5.865], [2.542, 13.797, 6.154], [9.528, 7.652, 10.97], [5.19, 12.087, 9.584]], "Sb": [[12.21, 6.908, 7.777], [2.289, 3.284, 10.732], [12.722, 10.095, 12.213], [2.726, 5.988, 7.811], [8.597, 12.884, 6.882], [14.72, 6.488, 11.129], [14.604, 0.588, 9.096], [3.682, 3.188, 14.592], [11.015, 9.367, 6.58], [12.842, 8.498, 4.504], [8.878, 9.529, 4.604], [11.292, 2.551, 4.504], [5.348, 7.451, 1.19], [5.908, 13.956, 0.899], [14.3, 4.857, 3.426], [8.495, 9.88, 14.735], [1.922, 9.9, 5.145], [1.488, 6.683, 0.169], [9.791, 1.382, 0.715], [10.244, 5.586, 9.45], [14.591, 10.063, 1.188], [5.821, 11.491, 4.538], [3.319, 6.697, 4.153], [10.185, 6.154, 2.267], [8.317, 4.946, 5.708], [13.376, 14.204, 0.011], [12.7, 4.014, 14.265], [13.632, 11.814, 7.52], [6.534, 4.089, 8.832], [7.09, 7.211, 11.967], [7.117, 1.341, 14.439], [9.359, 10.242, 10.319], [7.046, 10.126, 12.13], [9.358, 1.407, 10.327], [11.379, 0.258, 6.816], [9.571, 13.088, 12.54], [1.156, 1.485, 2.786], [1.69, 12.2, 0.778]], "Te": [[0.288, 4.751, 8.821], [0.949, 4.577, 13.141], [7.661, 6.881, 3.747], [2.937, 0.578, 0.571], [13.299, 8.874, 9.574], [7.88, 6.722, 7.958], [11.549, 5.444, 4.896], [14.06, 10.963, 4.069], [2.656, 8.742, 2.261], [4.285, 9.488, 10.009], [8.66, 12.927, 0.358], [5.003, 13.065, 13.063], [14.062, 14.273, 6.154], [11.019, 0.61, 12.804], [0.216, 1.454, 11.778], [5.056, 12.984, 6.969], [5.499, 1.274, 8.538], [0.416, 12.93, 13.269], [1.829, 8.258, 9.234], [0.272, 8.992, 13.228], [5.586, 4.199, 5.738], [12.229, 11.624, 0.348], [3.495, 10.799, 13.614], [4.585, 1.974, 12.113], [1.551, 11.403, 7.562], [12.256, 2.17, 8.715], [6.091, 10.181, 1.387], [7.733, 10.374, 7.958], [3.557, 1.119, 4.354], [12.876, 2.454, 2.131], [2.732, 1.627, 8.184], [0.735, 6.864, 5.405], [8.707, 2.079, 7.394], [7.954, 3.694, 11.362], [7.147, 13.81, 3.662], [7.913, 6.922, 14.727], [14.843, 2.699, 5.432], [10.673, 13.23, 8.82], [2.05, 4.522, 2.117], [14.692, 13.84, 2.577], [13.053, 6.4, 0.882], [6.115, 3.374, 1.186], [3.084, 12.286, 3.878], [9.886, 3.971, 14.517], [8.746, 2.477, 3.387], [3.989, 6.836, 13.713], [10.987, 8.07, 13.134], [10.72, 9.001, 2.423], [10.488, 12.097, 4.924], [7.414, 14.262, 11.086], [2.822, 13.407, 10.126], [12.444, 4.698, 11.415], [4.458, 8.587, 6.028], [4.41, 5.5, 10.116], [13.744, 13.0, 10.134]]}}, "structure_relaxed_by_dft": {"cubic_cell_side_angstrom": 15.192, "positions_angstrom": {"Ge": [[6.582, 1.307, 6.747], [3.099, 14.879, 12.959], [2.135, 11.278, 11.37], [2.604, 3.379, 5.964], [2.479, 14.356, 5.841], [9.734, 7.817, 11.227], [5.071, 12.643, 9.817]], "Sb": [[12.548, 6.794, 7.989], [2.211, 3.294, 10.821], [13.059, 10.233, 12.632], [2.695, 6.373, 8.013], [8.643, 12.811, 6.914], [15.184, 6.674, 11.309], [14.885, 0.285, 9.178], [3.729, 3.001, 15.009], [11.579, 9.162, 6.615], [13.136, 8.466, 4.225], [9.146, 9.263, 4.993], [11.69, 2.516, 4.369], [5.576, 7.676, 1.14], [6.188, 14.306, 1.008], [14.589, 4.946, 3.23], [8.645, 10.134, 14.93], [1.922, 10.391, 5.188], [1.619, 6.769, 0.142], [10.025, 1.523, 0.605], [10.457, 5.71, 9.691], [14.953, 10.245, 1.283], [6.056, 12.369, 4.827], [3.098, 7.03, 4.34], [10.23, 5.96, 2.473], [8.52, 4.64, 5.922], [13.115, 14.104, 0.188], [13.208, 4.126, 14.373], [13.753, 11.918, 7.707], [6.496, 4.313, 9.146], [7.237, 7.504, 12.256], [7.268, 1.472, 14.791], [9.576, 10.39, 10.433], [7.333, 10.446, 12.311], [9.442, 2.181, 11.063], [11.342, 0.248, 7.067], [9.945, 13.367, 12.7], [1.241, 1.468, 2.877], [1.563, 12.63, 0.9]], "Te": [[0.412, 4.883, 8.982], [1.162, 4.631, 13.34], [7.774, 6.448, 3.869], [3.443, 0.314, 0.825], [13.606, 8.746, 9.747], [8.268, 6.65, 7.955], [11.76, 5.352, 4.886], [14.034, 11.107, 3.921], [2.728, 8.889, 2.231], [4.323, 9.956, 10.098], [9.06, 13.09, 0.187], [5.289, 13.226, 13.129], [13.829, 14.326, 6.226], [11.871, 0.198, 13.079], [0.202, 1.488, 11.723], [4.885, 13.68, 7.085], [5.321, 1.511, 9.16], [0.195, 13.642, 13.85], [1.846, 8.729, 9.37], [0.378, 9.152, 13.39], [5.79, 3.93, 6.087], [12.45, 11.272, 0.215], [3.444, 11.241, 13.757], [4.606, 1.94, 12.489], [1.448, 11.96, 7.518], [12.601, 1.937, 8.93], [6.215, 10.439, 1.201], [7.901, 10.34, 8.104], [3.687, 1.426, 4.382], [13.302, 2.48, 2.03], [2.676, 1.678, 8.176], [0.489, 7.203, 5.547], [8.86, 2.172, 8.195], [7.588, 4.158, 11.861], [7.101, 14.773, 3.716], [8.056, 7.026, 14.943], [0.063, 2.552, 5.353], [10.763, 13.254, 8.814], [2.079, 4.675, 2.23], [0.071, 14.05, 2.987], [13.431, 6.469, 0.853], [6.143, 3.505, 1.203], [3.344, 12.615, 3.803], [10.328, 3.913, 14.352], [9.158, 2.609, 3.153], [4.135, 6.979, 14.008], [11.231, 8.199, 13.382], [10.596, 8.819, 2.514], [10.217, 11.942, 4.73], [7.908, 14.994, 11.549], [2.729, 13.827, 10.359], [12.827, 4.957, 11.653], [4.327, 9.016, 6.021], [4.401, 5.88, 10.27], [13.803, 13.084, 10.331]]}}, "run_times": ["melt and quench on a learned NEP in LAMMPS, and an anneal on PET-MAD-S 1.6, 6 runs (100 atoms): 843 to 2,086 s each on 4 vCPUs (AMD EPYC, Intel Xeon).", "r²SCAN+rVV10 relaxation in VASP, 4 runs (100 atoms): 835 to 1,449 s each on 16 vCPUs (AMD EPYC, Intel Xeon).", "r²SCAN response to a field in VASP, 3 runs (100 atoms): 2,217 to 10,781 s each on 16 vCPUs (AMD EPYC, Intel Xeon).", "r²SCAN+rVV10 force constants in VASP, 3 runs (100 atoms): 625 to 1,334 s each on 16 vCPUs (AMD EPYC, Intel Xeon).", "r²SCAN+rVV10 elastic constants in VASP, 4 runs (100 atoms): 1,023 to 2,519 s each on 16 vCPUs (AMD EPYC, Intel Xeon).", "HSE06 levels in VASP, 3 runs (100 atoms): 246 to 938 s each on 16 vCPUs (AMD EPYC).", "r²SCAN optical spectrum in VASP, 3 runs (100 atoms): 388 to 1,490 s each on 16 vCPUs (AMD EPYC, Intel Xeon)."]}